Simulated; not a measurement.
{"material": "amorphous La₀.₆Mg₀.₄O₀.₇₉N₀.₃₄ on GaN", "family": "amorphous insulators on GaN and silicon carbide", "design": {"channel": "GaN", "host": "La", "guest": "Mg", "share": 0.4, "nitrogen": 0.3}, "what": "one cell of amorphous La₀.₆Mg₀.₄O₀.₇₉N₀.₃₄", "formula": "La28Mg19N16O37", "method": "Quenched from the melt with the learned potential PET-MAD, which also gave the vibrations, and relaxed with its cell in r²SCAN (our DFT code). The gap with vibrations is from one snapshot, so its difference from the gap at rest is noisy. A gap is at Γ. It passes over one filled level for every 20 anions, and up to as many empty ones that are spread over fewer than ten atoms. The optical permittivity is from r²SCAN in VASP.", "check_against_measurements": {"summary": "Barriers for holes were compared with 18 photoemission values from three groups, mostly of simple oxides on GaN. A change of insulator within one group's values was 0.63 eV off, against 1.03 eV for predicting no change, but among the metal oxides alone it was hardly better than predicting no change. Barriers for electrons failed the same check (1.6 eV off, no better than no change), and oxynitrides, the interface's own dipole and the other properties are unchecked.", "properties": {"barrier for holes": {"bar": "missed, with an error in a change of 0.63 eV, where 0.5 was allowed and predicting no change gives 1.03", "least_change_taken_as_resolved": "0.65 eV"}}, "failed": {"barrier for electrons": "an error in a change of 1.63 eV, against a bar of 0.50 and 1.60 for predicting no change"}}, "known_limit": "Against 12 measured cases on GaN and SiC, ten of this method's conduction edges were within about 0.8 eV, as often high as low. MgO's was about 3 eV too low, and that of an oxide of Al and Ti 1.5 eV too high. So a change in the barrier for electrons between insulators was no better than predicting none.", "caveats": ["By our own rule, a cell is partly crystallised if its cations' strongest Bragg peak is over half a perfect crystal's. Glassy ones have 0.15 to 0.4 of it, and some lie between.", "The hybrid's gaps of these glasses can miss those of real films by about 2 eV either way. Silica's is 9.9 eV against a measured 8.9 (Afanas'ev and Stesmans, 2000), and MgO's barriers on GaN are 2.3 eV for holes and 0.1 for electrons, against a measured 1.2 and 2.8 (Supardan and colleagues, 2019)."], "quench_ps": 14.4, "partly_crystallised": false, "density_g_cm3": 5.038, "optical_permittivity_zz": 4.529, "gap_ev": {"r2scan": 1.981, "hse06": 2.677, "dielectric_dependent_pbe0": 3.182, "dielectric_dependent_pbe0_with_vibrations": 3.051}, "cations": {"La": {"anions_around": 5.357, "median_bond_angstrom": 2.458}, "Mg": {"anions_around": 4.053, "median_bond_angstrom": 2.028}}, "largest_force_left_ev_angstrom": 0.05, "structure_from_learned_potential": {"lattice_angstrom": [[11.913, 0.0, 0.0], [0.0, 11.913, 0.0], [0.0, 0.0, 11.913]], "sites_fractional": [["La", 0.5179, 0.4646, 0.7261], ["La", 0.6477, 0.569, 0.4491], ["La", 0.6741, 0.1895, 0.7363], ["Mg", 0.3496, 0.0994, 0.4697], ["La", 0.362, 0.5676, 0.9877], ["Mg", 0.3503, 0.4402, 0.4175], ["N", 0.3378, 0.0035, 0.3233], ["La", 0.4532, 0.2513, 0.9564], ["O", 0.9963, 0.9497, 0.3922], ["O", 0.5099, 0.5161, 0.1057], ["O", 0.03, 0.1509, 0.9382], ["N", 0.9944, 0.4395, 0.2625], ["O", 0.094, 0.7308, 0.3257], ["La", 0.6317, 0.3755, 0.1897], ["Mg", 0.7086, 0.2208, 0.9908], ["O", 0.9702, 0.0639, 0.6743], ["O", 0.1787, 0.2301, 0.68], ["O", 0.5814, 0.1961, 0.1016], ["Mg", 0.2104, 0.755, 0.089], ["N", 0.4528, 0.8519, 0.7055], ["Mg", 0.2393, 0.6569, 0.3094], ["N", 0.3253, 0.2673, 0.4251], ["La", 0.1936, 0.8997, 0.4137], ["N", 0.4964, 0.1098, 0.5757], ["La", 0.5466, 0.2669, 0.4564], ["O", 0.2732, 0.8258, 0.9536], ["La", 0.6296, 0.9575, 0.9254], ["La", 0.9227, 0.7699, 0.0066], ["O", 0.1977, 0.0006, 0.8017], ["O", 0.5502, 0.635, 0.6057], ["O", 0.8823, 0.0802, 0.2087], ["O", 0.0788, 0.391, 0.0252], ["O", 0.5875, 0.6904, 0.2794], ["Mg", 0.9806, 0.1039, 0.3371], ["N", 0.7601, 0.0892, 0.8987], ["La", 0.6603, 0.727, 0.7527], ["La", 0.1326, 0.8113, 0.7856], ["Mg", 0.8704, 0.4744, 0.1497], ["O", 0.245, 0.4929, 0.2958], ["O", 0.5132, 0.1014, 0.8521], ["La", 0.4639, 0.8612, 0.2577], ["Mg", 0.3923, 0.7734, 0.8467], ["N", 0.622, 0.3907, 0.5762], ["O", 0.5911, 0.8875, 0.1047], ["Mg", 0.7743, 0.4268, 0.6292], ["La", 0.6321, 0.6897, 0.0633], ["La", 0.2994, 0.172, 0.2236], ["La", 0.6986, 0.0704, 0.2309], ["O", 0.3406, 0.4141, 0.8592], ["O", 0.0143, 0.6759, 0.8532], ["La", 0.3786, 0.0309, 0.731], ["O", 0.28, 0.66, 0.7755], ["N", 0.3317, 0.4738, 0.5962], ["La", 0.9359, 0.6146, 0.3596], ["N", 0.8356, 0.3081, 0.7346], ["O", 0.7933, 0.7198, 0.4544], ["O", 0.9992, 0.9126, 0.8938], ["N", 0.7747, 0.5675, 0.7303], ["O", 0.1656, 0.6017, 0.0518], ["La", 0.1112, 0.3353, 0.3802], ["La", 0.5762, 0.9323, 0.5444], ["Mg", 0.1339, 0.0705, 0.6714], ["N", 0.7937, 0.34, 0.0763], ["O", 0.2413, 0.0121, 0.5638], ["O", 0.7009, 0.2506, 0.3322], ["O", 0.7402, 0.7869, 0.9314], ["La", 0.9799, 0.2684, 0.6303], ["Mg", 0.9231, 0.0561, 0.8488], ["La", 0.9709, 0.2349, 0.1097], ["Mg", 0.7246, 0.791, 0.3178], ["O", 0.7662, 0.4917, 0.2922], ["N", 0.1114, 0.1878, 0.2572], ["O", 0.3451, 0.6973, 0.181], ["Mg", 0.242, 0.5016, 0.7422], ["N", 0.6167, 0.3352, 0.8605], ["N", 0.6371, 0.9325, 0.3562], ["O", 0.5011, 0.4662, 0.3539], ["O", 0.0855, 0.8595, 0.1197], ["O", 0.084, 0.4622, 0.7813], ["La", 0.1645, 0.2858, 0.8867], ["La", 0.8927, 0.9029, 0.5607], ["La", 0.7958, 0.4348, 0.8876], ["Mg", 0.9917, 0.8528, 0.2535], ["N", 0.5161, 0.6693, 0.9058], ["O", 0.8958, 0.4595, 0.5159], ["O", 0.3294, 0.7503, 0.4147], ["O", 0.8894, 0.5709, 0.0194], ["N", 0.2781, 0.1758, 0.0157], ["O", 0.8576, 0.7618, 0.219], ["La", 0.9624, 0.592, 0.6793], ["La", 0.1588, 0.0044, 0.996], ["O", 0.023, 0.7736, 0.6164], ["La", 0.3691, 0.6877, 0.5947], ["Mg", 0.2936, 0.3062, 0.5922], ["Mg", 0.1291, 0.481, 0.1605], ["Mg", 0.8419, 0.3535, 0.376], ["Mg", 0.4585, 0.5857, 0.2454], ["Mg", 0.052, 0.5393, 0.9438], ["O", 0.9433, 0.2314, 0.4388], ["O", 0.7264, 0.9035, 0.6626]]}, "structure_after_r2scan": {"lattice_angstrom": [[11.944, -0.12, -0.073], [-0.12, 11.911, -0.079], [-0.073, -0.079, 11.972]], "sites_fractional": [["La", 0.5186, 0.4643, 0.7259], ["La", 0.6485, 0.5697, 0.4502], ["La", 0.6722, 0.1862, 0.7386], ["Mg", 0.3497, 0.0972, 0.4702], ["La", 0.3613, 0.5662, 0.9861], ["Mg", 0.3549, 0.4385, 0.4174], ["N", 0.3358, 0.0026, 0.3204], ["La", 0.4532, 0.2521, 0.9593], ["O", 0.9982, 0.9484, 0.39], ["O", 0.5058, 0.5113, 0.1047], ["O", 0.0286, 0.1505, 0.9369], ["N", 0.9972, 0.4429, 0.2633], ["O", 0.0968, 0.728, 0.3226], ["La", 0.6341, 0.3769, 0.1917], ["Mg", 0.7066, 0.2206, 0.9923], ["O", 0.9682, 0.0633, 0.6727], ["O", 0.1778, 0.2328, 0.6793], ["O", 0.5811, 0.1963, 0.103], ["Mg", 0.2134, 0.7574, 0.0877], ["N", 0.4486, 0.8529, 0.708], ["Mg", 0.2432, 0.6578, 0.307], ["N", 0.3277, 0.2649, 0.4256], ["La", 0.1944, 0.8979, 0.4132], ["N", 0.4978, 0.1045, 0.576], ["La", 0.547, 0.2613, 0.4567], ["O", 0.2733, 0.8286, 0.9526], ["La", 0.6278, 0.9597, 0.9309], ["La", 0.9235, 0.7695, 0.0055], ["O", 0.1963, 0.0027, 0.7999], ["O", 0.5502, 0.6403, 0.6031], ["O", 0.8809, 0.0806, 0.2086], ["O", 0.0784, 0.3913, 0.0238], ["O", 0.5878, 0.6906, 0.2797], ["Mg", 0.9822, 0.1032, 0.3364], ["N", 0.7603, 0.0892, 0.9007], ["La", 0.6601, 0.7287, 0.7566], ["La", 0.1333, 0.8104, 0.7868], ["Mg", 0.8738, 0.4758, 0.149], ["O", 0.2524, 0.4939, 0.2937], ["O", 0.5129, 0.1018, 0.8545], ["La", 0.4649, 0.8621, 0.2612], ["Mg", 0.3907, 0.7737, 0.8481], ["N", 0.615, 0.3898, 0.5781], ["O", 0.5921, 0.8908, 0.11], ["Mg", 0.7696, 0.4248, 0.6296], ["La", 0.6294, 0.693, 0.0659], ["La", 0.2977, 0.1725, 0.226], ["La", 0.6985, 0.0706, 0.232], ["O", 0.3395, 0.4125, 0.8554], ["O", 0.0148, 0.6749, 0.8534], ["La", 0.3783, 0.0305, 0.7309], ["O", 0.2778, 0.658, 0.7754], ["N", 0.3291, 0.4744, 0.5942], ["La", 0.9355, 0.6163, 0.3611], ["N", 0.8344, 0.3078, 0.7319], ["O", 0.794, 0.7227, 0.4541], ["O", 0.9984, 0.911, 0.8931], ["N", 0.7691, 0.5683, 0.7324], ["O", 0.1693, 0.6022, 0.0519], ["La", 0.111, 0.3383, 0.3778], ["La", 0.5753, 0.9255, 0.5447], ["Mg", 0.1327, 0.0719, 0.6701], ["N", 0.7946, 0.3404, 0.0777], ["O", 0.2391, 0.0135, 0.5631], ["O", 0.7016, 0.2549, 0.3345], ["O", 0.7393, 0.7886, 0.9361], ["La", 0.9775, 0.2677, 0.6296], ["Mg", 0.9218, 0.0524, 0.8472], ["La", 0.9693, 0.2334, 0.1077], ["Mg", 0.7269, 0.7925, 0.3178], ["O", 0.7696, 0.4946, 0.2913], ["N", 0.1115, 0.191, 0.2564], ["O", 0.3488, 0.7, 0.1809], ["Mg", 0.2405, 0.4984, 0.7405], ["N", 0.6169, 0.334, 0.8586], ["N", 0.6414, 0.9358, 0.3609], ["O", 0.5035, 0.4662, 0.3522], ["O", 0.0888, 0.8607, 0.1194], ["O", 0.0823, 0.4608, 0.7797], ["La", 0.1628, 0.2853, 0.8867], ["La", 0.8935, 0.8987, 0.5577], ["La", 0.796, 0.4333, 0.887], ["Mg", 0.9946, 0.8504, 0.2515], ["N", 0.5143, 0.6716, 0.9074], ["O", 0.8887, 0.4613, 0.5156], ["O", 0.3329, 0.751, 0.4163], ["O", 0.8952, 0.5697, 0.019], ["N", 0.2788, 0.1797, 0.0168], ["O", 0.8576, 0.7613, 0.2183], ["La", 0.9577, 0.5905, 0.6826], ["La", 0.16, 0.0063, 0.9946], ["O", 0.0223, 0.7698, 0.6162], ["La", 0.3669, 0.6857, 0.5964], ["Mg", 0.2914, 0.3059, 0.5896], ["Mg", 0.1307, 0.4822, 0.1596], ["Mg", 0.8435, 0.3548, 0.3751], ["Mg", 0.4574, 0.5826, 0.2445], ["Mg", 0.0537, 0.5395, 0.9433], ["O", 0.9441, 0.233, 0.4368], ["O", 0.7276, 0.9015, 0.6601]]}, "run_times": ["r²SCAN and HSE06 on the channel's crystal in our DFT code (4 atoms): 11 s on 16 vCPUs (Intel Xeon).", "melt, quench and vibrations of the glass with PET-MAD, 6 runs (100 atoms): 1,719 to 1,904 s each on 4 vCPUs (AMD EPYC).", "r²SCAN relaxation of the glass in our DFT code, 6 runs (100 atoms): 181 to 784 s each on 16 vCPUs (AMD EPYC, Intel Xeon).", "levels of the glass in our DFT code, once with HSE06 and twice with dielectric-dependent PBE0, 6 runs (100 atoms): 412 to 674 s each on 16 vCPUs (AMD EPYC, Intel Xeon).", "melt and quench of the insulator on the channel with PET-MAD, 10 runs (293 atoms): 895 to 1,845 s each on 16 vCPUs (AMD EPYC, Intel Xeon).", "r²SCAN relaxation of the stack in our DFT code, 10 runs (383 atoms): 543 to 1,106 s each on 16 vCPUs (AMD EPYC, Intel Xeon)."]}